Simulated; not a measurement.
{"formula": "Fe2CoPt5", "space_group": "Pbam", "property": "electric field gradients and quadrupole couplings", "method": {"name": "r²SCAN", "program": "dft", "known_error": "These runs use the DFT code's usual PAW data, as the ground state did."}, "notes": ["The gradients are for atoms at rest. Vzz is the tensor's principal value of largest size. A coupling is the size of eQVzz/h, for the isotope's tabulated quadrupole moment Q (Stone, IAEA, INDC(NDS)-0833, 2021). A site's number counts its element's sites in the structure's order.", "Spin–orbit coupling is left out, which can move the gradients at and beside Pt. In our tests it moved some heavy elements' by next to nothing, and Bi's in Bi₂Se₃ by over half.", "The gradients are those of the magnetic state, whose order, uneven filling of the orbitals or slight distortion can give a site a gradient or an asymmetry that the structure's symmetry forbids. Where it makes a site's atoms differ, the largest is given. An NQR line leaves out the hyperfine field of that order, which would split it.", "The remaining notes are on the crystal's structure and ground state.", "r²SCAN can give a metal moments that are too large, or that the real one lacks, and can choose the wrong order."], "caution": "Some of these results are doubtful; see the notes after them.", "structure": {"cell": {"a": 5.431, "b": 10.882, "c": 3.839}, "sites": [["Fe", "4g", 0.2479, 0.1219, 0], ["Co", "2b", 0, 0, 0.5], ["Pt", "2d", 0, 0.5, 0.5], ["Pt", "4g", 0.2398, 0.8807, 0], ["Pt", "4h", 0.0094, 0.2451, 0.5]], "relaxed_in": "r²SCAN", "starting_structure": "a calculated one from the Alexandria database"}, "values": {"sites": {"Fe": {"Vzz_1e21_V_per_m2": -0.83, "asymmetry": 0.92}, "Co": {"Vzz_1e21_V_per_m2": -3.16, "asymmetry": 0.19, "isotope": "59Co", "quadrupole_coupling_size_MHz": 32.1, "highest_NQR_line_MHz": 6.85}, "Pt1": {"Vzz_1e21_V_per_m2": 6.3, "asymmetry": 0.67, "Vzz_axis": "at 45° to its shortest bond (to Fe)"}, "Pt2": {"Vzz_1e21_V_per_m2": -6.23, "asymmetry": 0.94, "Vzz_axis": "along c"}, "Pt3": {"Vzz_1e21_V_per_m2": -7.13, "asymmetry": 0.26, "Vzz_axis": "at 51° to its shortest bond (to Co)"}}}, "ground_state": {"method": "r²SCAN", "program": "dft", "energy_above_hull_meV_per_atom": 0, "magnetic_order": "ferromagnetic"}, "notes_on_the_results": {"notes": ["By Löwdin's projections in the DFT code, Pt1's d orbitals hold 9.03 electrons, and dxy + dx²−y² − (dxz + dyz)/2 − dz² is −0.07, with z along the axis of Vzz; Pt2's d orbitals hold 9.03 electrons, and dxy + dx²−y² − (dxz + dyz)/2 − dz² is +0.03, with z along the axis of Vzz; Pt3's d orbitals hold 9.03 electrons, and dxy + dx²−y² − (dxz + dyz)/2 − dz² is +0.05, with z along the axis of Vzz. These counts move charge from anions to cations, so they compare only between sites with like neighbours, and to about 0.03 electron. A positive imbalance makes Vzz more positive, but uneven p orbitals, which aren't counted, often outweigh it.", "The gradient at Pt1, Pt2 and Pt3 is what is left of large parts that cancel.", "At Fe and Co, a coarser mesh of k-points may change the gradient by up to a quarter, or by 0.04 × 10²¹ V/m² where it is small.", "We haven't compared a gradient at Pt1, Pt2 and Pt3 with measurement, so the known error doesn't cover it.", "Where the asymmetry is near 1, Vzz's sign and axis say little."]}, "run_times": {"this_property": ["r²SCAN single point with electric field gradients (16 atoms, 840 k-points, spin-polarised): 3.0 min on 16 vCPUs (Intel Xeon).", "r²SCAN single point with electric field gradients on a coarser k-mesh as a check (16 atoms, 420 k-points, spin-polarised): 2.5 min on 16 vCPUs (Intel Xeon).", "r²SCAN single point (16 atoms, 448 k-points, spin-polarised): 74 s on 16 vCPUs (Intel Xeon).", "Together these used 1.8 vCPU-hours."]}}